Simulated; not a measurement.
{"formula": "Y2Co12B7", "space_group": "P-6", "property": "magnetocrystalline anisotropy and orbital moments", "method": {"name": "r²SCAN with spin–orbit coupling, in the projected form, by second variation, summed by tetrahedra, without the spins' canting", "program": "dft", "known_error": "On 20 ferromagnetic metals in our tests, given their measured structures and orders, it had the measured easy direction for 16 and the anisotropy constant within a factor of two for 10, but another order can reverse its sign. r²SCAN has no unique form for spins that can tilt. On 60 random magnets with small cells, in the DFT code but with smearing, older PAW data and coarser k-meshes, the spin–orbit part in its multicollinear form, which we trust less, differed from the projected form's by a median of 21%, and had the other sign for 6."}, "notes": ["The anisotropy is for 0 K, and includes the dipolar energy. We haven't tested the orbital moments against measurements.", "An element's sites are numbered as they come in the structure.", "The remaining notes are on the crystal's structure and ground state.", "r²SCAN puts the magnetic metals Cr, Fe and Co too low in energy beside many of their compounds, so one that has been made can seem unstable, most of all where that element is among its competing phases.", "r²SCAN can give a metal moments that are too large, or that the real one lacks, and can choose the wrong order."], "caution": "The crystal's structure or ground state is in some doubt; see the notes after the results.", "values": {"anisotropy_constant_MJ_per_m3": -0.48, "anisotropy_energy_meV_per_magnetic_atom": -0.2, "easy_plane_at_right_angles_to": "c", "direction_is_clear_of_the_k_point_error": true, "spin_magnetisation_T": 0.12, "orbital_moments_μB": {"spins along c": {"Co1": -0.007, "Co4": 0.039}, "spins along a": {"Co1": 0.002, "Co4": 0.044}}}, "structure": {"cell": {"a": 8.396, "c": 3.381}, "sites": [["Y", "1a", 0, 0, 0], ["Y", "1d", "1/3", "2/3", 0.5], ["Co", "3j", 0.0898, 0.3875, 0], ["Co", "3j", 0.3965, 0.2179, 0], ["Co", "3k", 0.055, 0.7652, 0.5], ["Co", "3k", 0.55, 0.1236, 0.5], ["B", "1e", "2/3", "1/3", 0], ["B", "3j", 0.0709, 0.6337, 0], ["B", "3k", 0.2784, 0.0482, 0.5]], "relaxed_in": "r²SCAN", "starting_structure": "a calculated one from the Alexandria database"}, "ground_state": {"method": "r²SCAN", "program": "dft", "energy_above_hull_meV_per_atom": 146, "magnetic_order": "ferromagnetic", "kind_of_order_is_decided_in_this_method": false}, "notes_on_the_results": {"notes": ["Spin–orbit coupling is added to the collinear state by second variation. In r²SCAN the spin moments within atomic spheres are Co3 −0.06, Co4 0.92 μB.", "The spins lie in the plane at right angles to c. Along c they cost 0.204 meV per magnetic atom more, so K = −0.48 MJ/m³, to within about 0.07 from the k-points and how they are summed.", "In meV per magnetic atom, the energy along a less that along c is made of −0.149 from spin–orbit coupling in second variation with smearing, −0.056 from removing the smearing and +0.001 from the dipolar fields between the atoms (without a sample's shape). Half the change in each element's spin–orbit energy is Y −0.001, Co −0.144, B +0.000. That splits what two elements cause together equally between them, and would add up to the first part if second order were exact.", "Orbital moments are means over a site's atoms, projected on orthogonalised (Löwdin) atomic orbitals, in second variation, and positive where parallel to the atom's spin.", "The anisotropy field 2|K|/M would be 10.2 T, but no field, magnetic hardness or energy product is given as a value where μ₀M is under 0.2 T.", "The dipolar part is summed over the spin density of the run without spin–orbit coupling. It leaves out each atom's field on itself, taking an atom to be all the points that lie nearest to it.", "In its projected form, r²SCAN sees the spin density only along the direction that is being tested, so a tilt of the spins away from that direction has no exchange field. Symmetry lets the spins cant when they lie along some of these directions. The projected form leaves out the energy of that canting, which can exceed the whole anisotropy, and reverse its sign.", "The finest k-mesh has 7,425 points. The directions' energies are summed on it by tetrahedra, which have no smearing but converge more slowly with the k-mesh. The density, the spin and orbital moments and the elements' shares have a Gaussian smearing of 0.1 eV. The PAW data and the cutoff, of 561 eV, are the defaults of the DFT code.", "The remaining notes are on the crystal's structure and ground state.", "The magnetic order is undecided, since the lowest states are too close to rank with confidence."]}, "run_times": {"this_property": ["r²SCAN single point (21 atoms, 275 k-points, spin-polarised): 61 s on 8 vCPUs (Intel Xeon).", "NumPy and SciPy, dipolar sum over the spin density: 13 s on 8 vCPUs (Intel Xeon).", "r²SCAN single point with force-theorem magnetic anisotropy, continued from the converged state, 2 runs (21 atoms, 275 k-points, spin-polarised): 10 min (2,200-point k-mesh for the non-self-consistent bands) and 26 min (7,425-point k-mesh for the non-self-consistent bands) on 8 vCPUs (Intel Xeon).", "Together these used 5.0 vCPU-hours."]}}